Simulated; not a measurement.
{"formula": "SrGa2Te2Se2", "space_group": "Cccm", "property": "electric field gradients and quadrupole couplings", "method": {"name": "r²SCAN+rVV10", "program": "dft", "known_error": "In our tests on 74 crystals, 83 quadrupole couplings of various elements lay typically 10% from the measured ones, and within 25% four times in five, though small ones can be far off."}, "notes": ["The gradients are for atoms at rest. Vzz is the tensor's principal value of largest size. A coupling is the size of eQVzz/h, for the isotope's tabulated quadrupole moment Q (Stone, IAEA, INDC(NDS)-0833, 2021).", "Spin–orbit coupling is left out, which can move the gradients at and beside Te. In our tests it moved some heavy elements' by next to nothing, and Bi's in Bi₂Se₃ by over half.", "The remaining notes are on the crystal's structure and ground state.", "The gap in r²SCAN+rVV10 is typically 20 to 30% too narrow, by our tests."], "caution": "Some of these results are doubtful; see the notes after them.", "structure": {"cell": {"a": 6.536, "b": 11.247, "c": 11.407}, "sites": [["Sr", "4a", 0, 0, 0.25], ["Ga", "8l", 0.0121, 0.2629, 0], ["Te", "8k", 0.25, 0.25, 0.3258], ["Se", "8l", 0.228, 0.0843, 0]], "relaxed_in": "r²SCAN+rVV10", "starting_structure": "a calculated one, made by putting other elements into a structure from the Materials Project or the Crystallography Open Database and relaxing it with the learned potential PET-OMat"}, "values": {"sites": {"Sr": {"Vzz_1e21_V_per_m2": -2.16, "asymmetry": 0.99, "isotope": "87Sr", "quadrupole_coupling_size_MHz": 16.0, "highest_NQR_line_MHz": 2.44}, "Ga": {"Vzz_1e21_V_per_m2": -1.94, "asymmetry": 0.19, "Vzz_axis": "at 23° to its shortest bond (to Se)", "isotope": "69Ga", "quadrupole_coupling_size_MHz": 8.03, "highest_NQR_line_MHz": 4.04}, "Te": {"Vzz_1e21_V_per_m2": -34.7, "asymmetry": 0.61}, "Se": {"Vzz_1e21_V_per_m2": -21.5, "asymmetry": 0.38}}}, "ground_state": {"method": "r²SCAN+rVV10", "program": "dft", "energy_above_hull_meV_per_atom": 21, "magnetic_order": "none"}, "notes_on_the_results": {"notes": ["By Löwdin's projections, Ga's p orbital along the axis of Vzz holds 0.59 electrons, and the two across it 0.60 each on average. These counts move charge from anions to cations, so they compare only between sites with like neighbours, and to about 0.03 electron. In our tests an imbalance of under 0.2 electron followed the gradient poorly.", "Where the asymmetry is near 1, Vzz's sign and axis say little."]}, "run_times": {"this_property": ["r²SCAN+rVV10 single point with electric field gradients (14 atoms, 108 k-points): 11 s on 16 vCPUs (AMD EPYC).", "r²SCAN+rVV10 single point (14 atoms, 108 k-points): 16 s on 16 vCPUs (AMD EPYC).", "Together these used 7.2 vCPU-minutes."]}}